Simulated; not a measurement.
{"formula": "BaSrMg2", "space_group": "P4/mmm", "property": "optical response and colour of a metal", "method": {"name": "r²SCAN", "program": "dft", "known_error": "In our tests on 21 metals, its reflectance near 633 nm missed the measured one by 4 percentage points in the median, but by 19 to 28 in copper, TiN and AuAl₂, and in an earlier test by 38 in VN."}, "notes": ["The spectrum is that of independent particles, without local fields or spin–orbit coupling. The free electrons' damping isn't calculated, but taken as 0.1 eV. The transitions between bands are smeared by 0.1 eV, and their lifetimes, which would smooth peaks and dips, are left out.", "A reflectance is a flat surface's at normal incidence, and the colour is that of its mirror reflection in daylight. They and ε are means over polarisations. The film is free-standing and has that mean ε, and the sunlight is AM1.5G. The sphere is far smaller than the wavelength, and a value for a range is a mean over photon energy. The dip is the lowest clear local minimum from 390 to 750 nm, and its place is only rough.", "The lowest plasmon is taken as the first energy at which ε₁ rises through zero with an ε₂ under 2, or under 5 if that zero is sharp. The strongest peak of energy loss can lie far higher."], "structure": {"cell": {"a": 4.292, "c": 8.548}, "sites": [["Ba", "1a", 0, 0, 0], ["Sr", "1b", 0, 0, 0.5], ["Mg", "2h", 0.5, 0.5, 0.268]], "relaxed_in": "r²SCAN", "starting_structure": "a calculated one from the Alexandria database"}, "values": {"unscreened_plasma_energy_of_free_electrons_eV": 3.56, "least_unscreened_plasma_energy_over_polarisations_eV": 3.2, "polarisation_of_plasmon_and_onset": "across c", "lowest_plasmon_eV": 7.79, "interband_onset_eV": null, "reflectance_percent": {"450 nm": 56, "550 nm": 57, "633 nm": 50, "650 nm": 49}, "permittivity_at_633_nm": {"ε1": -2.1, "ε2": 12}, "dip_in_reflectance": {"wavelength_nm": 670, "reflectance_percent": 49}, "interband_ε2": {"0.5 eV": 81, "0.75 eV": 36, "1 eV": 14, "1.25 eV": 9.8, "1.5 eV": 9.3, "2 eV": 12, "3 eV": 6.3, "5 eV": 1.9}, "plasmonic_quality_−ε1/ε2_at_633_nm": 0.18, "colour_CIELAB": {"L*": 79, "a*": -5, "b*": 0, "C*": 5}, "sunlight_absorbed_by_an_opaque_piece_percent": 38, "daylight_through_a_10_nm_film_percent": 36, "width_of_hyperbolic_range_eV": 0.0, "absorption_of_a_small_sphere_in_water_um2_per_um3": {"400 to 700 nm": 30, "700 to 1350 nm": 11}, "mean_interband_ε2_from_800_to_2500_nm": 25}, "ground_state": {"method": "r²SCAN", "program": "dft", "energy_above_hull_meV_per_atom": 39, "magnetic_order": "none"}, "notes_on_the_results": {"notes": ["The free electrons' plasma energy is 3.56 eV (3.7 across c and 3.2 along c). The plasmon is given for light polarised across c, where the crystal conducts best. With the transitions between bands, the lowest plasmon lies at 7.79 eV, where that polarisation's ε₁ rises through zero and ε₂, with the free electrons' part, is 0.38. By axis, the lowest plasmons are: 7.79 eV across c and 7.75 eV along c.", "Up to 8 eV, the mean ε₂ of the transitions between bands has a local peak of 13 at 2.1 eV. For light polarised across c, the ε₂ of the transitions between bands is already over 1 at 0.3 eV, the lowest energy that is looked at, so no onset is given. A clear window, in which it stays under 1 just above the plasmon, is looked for only where the plasmon lies under 5 eV.", "Between 0.5 and 5 eV, a small sphere of it in water absorbs with its most prominent peak at 4.28 eV, where its cross-section for each volume is 192 μm² per μm³ and ε is −2.8 + 2.1i. The sphere's plasmon needs ε₁ near −3.5 and a small ε₂."]}, "run_times": {"this_property": ["r²SCAN single point with independent-particle optics (4 atoms, 384 k-points, 192-point k-mesh for the optics, 74 bands, k·p interpolation between the k-points): 40 s on 4 vCPUs (Intel Xeon)."]}}